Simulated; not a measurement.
{"formula": "Cs3Br3F", "space_group": "C2/m", "property": "spin–orbit splittings at the band edges", "method": {"name": "r²SCAN with spin–orbit coupling", "program": "dft", "known_error": "In our tests on 11 semiconductors with no atom heavier than tellurium, r²SCAN's split-off energies were typically 5% under the measured ones (in Carrier and Wei, arXiv:cond-mat/0403409), while its gaps are usually too narrow, and its spin splittings have had only one test against measurement (Sakano et al., arXiv:1205.3005)."}, "notes": ["The bands, and so the gap, were made self-consistent with spin–orbit coupling, with no atom moved.", "The crystal has an inversion, which with time reversal keeps every level twofold, so no band's spins are split.", "Coordinates of k are in the reciprocal axes of the conventional cell.", "The remaining notes are on the crystal's structure and ground state.", "The gap of a halide in r²SCAN+rVV10 is typically 25 to 35% too narrow, by our tests."], "values": {"r²SCAN_gap_without_the_coupling_eV": 1.52, "r²SCAN_gap_with_the_coupling_eV": 1.48, "valence_top_at": "zone-boundary point k = (0, 1, 0)", "conduction_bottom_at": "zone-boundary point k = (0, 1, 0.5)", "valence_spin_splitting_meV": 0, "valence_spin_splitting_coefficient_α_eV_Å": 0, "conduction_spin_splitting_meV": 0, "conduction_spin_splitting_coefficient_α_eV_Å": 0}, "structure": {"cell": {"a": 9.572, "b": 14.387, "c": 8.375, "beta": 106.44}, "sites": [["Cs", "4i", 0.1524, 0, 0.3239], ["Cs", "8j", 0.2396, 0.176, 0.7484], ["Br", "4g", 0, 0.1697, 0], ["Br", "4h", 0, 0.3544, 0.5], ["Br", "4i", 0.4767, 0, 0.1316], ["F", "4i", 0.1383, 0, 0.6571]], "relaxed_in": "r²SCAN+rVV10", "starting_structure": "a calculated one from the Alexandria database"}, "ground_state": {"method": "r²SCAN+rVV10", "program": "dft", "energy_above_hull_meV_per_atom": 101, "magnetic_order": "none"}, "notes_on_the_results": {"notes": ["Without the coupling, neither edge is a threefold level that lies clear of the other bands, so no split-off energy is given."]}, "run_times": {"this_property": ["r²SCAN single point (14 atoms, 3×3×3 k-mesh): 16 s on 4 vCPUs (Intel Xeon).", "r²SCAN single point (14 atoms, 80 k-points): 12 s on 16 vCPUs (Intel Xeon).", "r²SCAN single point with band energies, 2 runs (14 atoms, 3×3×3 k-mesh): 10 s (bands at 25 k-points) and 18 s (bands at 49 k-points) on 16 vCPUs (Intel Xeon).", "r²SCAN+SOC single point with band energies (14 atoms, 3×3×3 k-mesh, with a search for the band edges over many further k-points): 34 s on 16 vCPUs (Intel Xeon).", "Together these used 21 vCPU-minutes."]}}